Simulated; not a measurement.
{"formula": "SiC", "space_group": "F-43m", "property": "a dopant's or impurity's charge states, levels and formation energy", "of": {"defect": "In on Si's site"}, "series": ["Guests on Si's site in SiC (F-43m)", "In on Si's site in different crystals"], "results": {"r²SCAN": {"method": {"name": "r²SCAN supercell at one k-point, searched from several starting structures in PBEsol, corrected for its size, and set against HSE06's band edges, with the energies of the states that are stable or nearly so from a larger supercell of 144 atoms", "program": "VASP 6.6.1 for the supercells and the alignment of the band edges, and our DFT code for the host's permittivities, gap in HSE06 and competing phases, with our own scripts for the search, the relaxations and the size correction", "known_error": "As it's run here, 23 levels of single acceptors were 0.20 eV from measured ones on average, or 48% of their mean depth, and mostly too deep. It gave no value for 1 more, which may be the harder ones. The tests of the method as it's run here weren't blind: the calculation, and our rules for which values count, were refined after results on those cases had been seen, though nothing was fitted to them. With earlier builds and no larger supercell, a blind test missed our pass mark on 15 acceptors, whose depths were 0.20 eV from measured ones on average (75% of the mean depth), and mostly too large. Localised holes have come out as much as 0.8 eV too deep, which for Zn in Ga₂O₃ was 108% of the measured depth. Formation energies were checked only for 8 interstitial 3d metals in Si, and were 0.43 eV (16%) from measured ones on average, and mostly too low.", "formation_energies": "They are VASP's, all lowered by 0.03 eV, which is our DFT code's difference from it on single points at a charge of −1, each with its own elements. That is because VASP's PAW files here are lighter."}, "values": {"host_band_gap_in_HSE06_eV": 2.23, "stable_charges": [0, -1], "further_charges_may_be_stable": true, "transition_levels": [{"charges": "0/-1", "rests_on": "the carrier's orbital in the distorted cell without it, which avoids self-interaction", "above_valence_band_eV": 0.59, "below_conduction_band_eV": 1.64}], "formation_energy_with_fermi_level_at_valence_band_top_eV": {"0": 4.2, "-1": 4.79}, "formation_energy_with_fermi_level_in_mid_gap_eV": 3.68, "growth_for_these_energies": {"favours_the_defect": "most", "chemical_potentials_from_elements_at_0_K_eV": {"In": 0.0, "Si": -0.59}, "in_equilibrium_with": ["elemental C", "elemental In"]}, "unpaired_electrons": {"0": 1, "-1": 0}}, "bader_charges": {"method": "Bader's partition of r²SCAN's density in our DFT code, on VASP's structures and spins, in units of e. They are usually much smaller than formal charges.", "by_the_cell's_charge": {"−1": {"guest": 1.24, "atom_that_it_replaces": 2.89, "nearest_neighbours": [{"element": "C", "count": 4, "mean_charge": -2.68, "in_the_perfect_crystal": -2.89}]}}}, "second_code": {"method": "Our DFT code repeated the stable states in r²SCAN as single points on VASP's structures and spins, with its own PAW files and its own energies of the elements. It then searched each for a lower electronic state, with the spin free and the atoms held. The structures, the band edges, any change in a larger supercell and any hydrogen-like estimate are taken from the first calculation, so those aren't checked. For a localised carrier only the closed shell at its structure was repeated, since its energy is taken from that.", "levels_above_valence_band": {"(0/−1)": {"VASP_eV": 0.59, "dft_eV": 0.58, "difference_as_percent_of_the_gap": -0.5}}, "formation_energy_from_the_elements_in_mid_gap": {"VASP_eV": 4.3, "dft_eV": 4.27, "difference_as_percent": -0.8}, "search_by_charge": {"−1": "It found no state more than 0.05 eV lower."}}}, "HSE06": {"method": {"name": "HSE06 supercell at one k-point, with the atoms relaxed from where r²SCAN left them after a search in PBEsol, and corrected for its size, with r²SCAN's changes of energy in a larger supercell of 144 atoms", "program": "Our DFT code, after the semilocal runs in VASP 6.6.1, with our own scripts for the search, the relaxations and the size correction", "known_error": "As it's run here, 22 levels of single acceptors were 0.12 eV from measured ones on average, or 29% of their mean depth. It gave no value for 2 more, which may be the harder ones. The tests of the method as it's run here weren't blind: the calculation, and our rules for which values count, were refined after results on those cases had been seen, though nothing was fitted to them. It usually binds a localised hole less deeply than the study in r²SCAN does."}, "values": {"host_band_gap_eV": 2.23, "stable_charges": [0, -1], "further_charges_may_be_stable": true, "transition_levels": [{"charges": "0/-1", "above_valence_band_eV": 0.53, "below_conduction_band_eV": 1.69, "doubt": "One of its states may have a widely spread carrier, so it is less sure"}]}}, "DD-RSH-CAM": {"method": {"name": "DD-RSH-CAM supercell at one k-point, with the atoms relaxed from where r²SCAN left them after a search in PBEsol, and corrected for its size, with r²SCAN's changes of energy in a larger supercell of 144 atoms", "program": "Our DFT code, after the semilocal runs in VASP 6.6.1, with our own scripts for the search, the relaxations and the size correction", "known_error": "As it's run here, 20 levels of single acceptors were 0.53 eV from measured ones on average, or 122% of their mean depth, and mostly too deep. We count that as a miss. It gave no value for 4 more, which may be the harder ones. The tests of the method as it's run here weren't blind: the calculation, and our rules for which values count, were refined after results on those cases had been seen, though nothing was fitted to them. Localised holes have come out over 1 eV too deep, which for Li in MgO is over 150% of the measured depth."}, "values": {"stable_charges": null, "transition_levels": null}}}, "formation_energy_from_the_elements_in_mid_gap": {"about": "The guest comes from its element at 0 K, and any atom that it replaces returns to its own, so no compound limits their chemical potentials. The Fermi level is in the middle of HSE06's gap, and each method has its own lowest charge there. The elements have r²SCAN's structures and magnetic orders in each method, but for weak moments and moves worth under 0.05 eV, and any change that r²SCAN found in a larger supercell is added in each. Unless it's noted otherwise, the r²SCAN and rev-vdW-DF2 values are VASP's, shifted by our DFT code's difference from it on single points in r²SCAN. The HSE06 value comes from the same code and supercells as its levels, with no dispersion forces. The rev-vdW-DF2 value comes from single points in VASP on r²SCAN's structures and spins, at each charge within 0.5 eV of the lowest in r²SCAN. HSE06's and rev-vdW-DF2's formation energies haven't been checked against measurements.", "r²SCAN": {"program": "VASP, shifted towards our DFT code", "charge": -1, "energy_eV": 4.27}, "HSE06": {"program": "our DFT code", "charge": -1, "energy_eV": 4.3, "by_charge_with_fermi_level_at_valence_band_top_eV": {"0": 4.88, "−1": 5.41}}, "rev-vdW-DF2": {"program": "VASP, shifted towards our DFT code", "charge": -1, "energy_eV": 4.36}, "agreement": {"on_the_sign": "they agree", "spread_eV": 0.09, "spread_as_percent_of_the_mean_size": 2}}, "explaining_quantities": {"about": "These are for the first supercell, and the charges that came out stable, except those whose energy is only an estimate. Each functional relaxes from the last one's structure, and stops once it's predicted to gain under 8 meV more (16 in r²SCAN, after its first step), so distances may be a few hundredths of an Å off its own minimum, or still the last one's. One k-point can split bonds that should be equal, by as much as 6% for a soft centre in a narrow gap, and so a splitting of that size doesn't show a real distortion. A guest's move off its site may be false too. Orbitals are Kohn–Sham ones at the supercell's one k-point, which misses the band edges, and count from that functional's own valence-band top with no correction for the cell's charge, so they aren't transition levels. The nearest atoms needn't all be bonded.", "host_band_edges_on_r²SCAN's_structure_with_the_mean_potentials_aligned": {"r²SCAN": {"valence_band_top_eV": 0.0, "conduction_band_bottom_eV": 1.72}, "HSE06": {"valence_band_top_eV": -0.49, "conduction_band_bottom_eV": 1.74}}, "host_static_permittivity_in_r²SCAN_principal_values": [9.9, 9.9, 9.9], "r²SCAN": {"moments_and_shares": "within VASP's atomic spheres", "nearest_atoms_of_the_replaced_atom_Å": {"C": [1.89, 1.89, 1.89, 1.89]}, "by_charge": {"0": {"nearest_atoms_Å": {"C": [2.09, 2.09, 2.09, 2.25]}, "guest_off_its_site_Å": 0.11, "largest_move_of_a_host_atom_Å": 0.25, "percent_of_the_trapped_carrier_on_the_guest": 16}, "-1": {"nearest_atoms_Å": {"C": [2.11, 2.11, 2.11, 2.11]}, "guest_off_its_site_Å": 0.0, "largest_move_of_a_host_atom_Å": 0.23, "the_cell's_moment_μB": 0, "highest_filled_orbital": {"eV": 0.15, "percent_on_the_guest": 9}, "lowest_empty_orbital": {"eV": 2.55, "percent_on_the_guest": 3}}}}, "HSE06": {"moments_and_shares": "Hirshfeld's and Voronoi's, in our DFT code", "nearest_atoms_of_the_replaced_atom_Å": {"C": [1.89, 1.89, 1.89, 1.89]}, "by_charge": {"0": {"nearest_atoms_Å": {"C": [2.1, 2.1, 2.11]}, "guest_off_its_site_Å": 0.03, "largest_move_of_a_host_atom_Å": 0.28, "the_cell's_moment_μB": 1, "moment_on_the_guest_μB": 0.07, "highest_filled_orbital": {"eV": -0.03, "percent_on_the_guest": 2}, "lowest_empty_orbital": {"eV": 0.67, "percent_on_the_guest": 7}}, "-1": {"nearest_atoms_Å": {"C": [2.12, 2.12, 2.12, 2.13]}, "guest_off_its_site_Å": 0.0, "largest_move_of_a_host_atom_Å": 0.24, "the_cell's_moment_μB": 0, "highest_filled_orbital": {"eV": 0.13, "percent_on_the_guest": 4}, "lowest_empty_orbital": {"eV": 3.07, "percent_on_the_guest": 1}}}}, "DD-RSH-CAM": {"moments_and_shares": "Hirshfeld's and Voronoi's, in our DFT code", "nearest_atoms_of_the_replaced_atom_Å": {"C": [1.89, 1.89, 1.89, 1.89]}, "by_charge": {"0": {"is_settled": false, "nearest_atoms_Å": {"C": [2.11, 2.11, 2.14, 2.19]}, "guest_off_its_site_Å": 0.02, "largest_move_of_a_host_atom_Å": 0.28, "the_cell's_moment_μB": 1, "moment_on_the_guest_μB": 0.07, "highest_filled_orbital": {"eV": -0.04, "percent_on_the_guest": 2}, "lowest_empty_orbital": {"eV": 1.0, "percent_on_the_guest": 7}}, "-1": {"is_settled": false, "nearest_atoms_Å": {"C": [2.13, 2.13, 2.13, 2.13]}, "guest_off_its_site_Å": 0.0, "largest_move_of_a_host_atom_Å": 0.25, "the_cell's_moment_μB": 0, "highest_filled_orbital": {"eV": 0.13, "percent_on_the_guest": 4}, "lowest_empty_orbital": {"eV": 3.31, "percent_on_the_guest": 1}}}}}, "structure": {"host": {"relaxed_in": "r²SCAN", "relaxed_by": "our DFT code", "cell": {"a": 4.357}, "sites": [["Si", "4a", 0, 0, 0], ["C", "4c", 0.25, 0.25, 0.25]], "starting_structure": "a measured one from the Crystallography Open Database"}, "defect_in_r²SCAN": {"supercell_vectors_Å": [[0.0, -4.357, 8.713], [8.713, 0.0, 4.357], [-4.357, 8.713, 0.0]], "the_16_nearest_atoms_from_the_guest_by_charge_Å": {"0": [["C", -1.15, -1.16, 1.3], ["C", 1.3, -1.16, -1.15], ["C", -1.16, 1.3, -1.16], ["C", 1.3, 1.29, 1.3], ["Si", 0.09, -2.15, -2.13], ["Si", -2.14, 0.09, -2.14], ["Si", -2.14, -2.14, 0.09], ["Si", -2.14, 0.04, 2.27], ["Si", 2.27, 0.03, -2.15], ["Si", 0.05, 2.26, -2.15], ["Si", -2.14, 2.27, 0.05], ["Si", 0.05, -2.15, 2.27], ["Si", 2.27, -2.15, 0.05], ["Si", 2.29, 2.28, 0.02], ["Si", 0.02, 2.29, 2.29], ["Si", 2.29, 0.02, 2.29]], "-1": [["C", -1.22, -1.22, 1.22], ["C", 1.22, -1.22, -1.21], ["C", 1.22, 1.21, 1.22], ["C", -1.22, 1.22, -1.22], ["Si", -2.19, -0.02, 2.2], ["Si", 0.02, -2.2, -2.19], ["Si", 2.2, 2.19, 0.02], ["Si", 0.03, 2.2, 2.2], ["Si", -2.2, -2.19, 0.03], ["Si", 2.19, -0.03, -2.2], ["Si", -2.19, 2.2, -0.02], ["Si", -0.02, 2.2, -2.2], ["Si", -2.2, 0.02, -2.2], ["Si", -0.02, -2.2, 2.2], ["Si", 2.2, -2.2, -0.02], ["Si", 2.2, 0.02, 2.2]]}}}, "notes": {"on all the methods": ["Charges from +1 to −1 were calculated, in a supercell of 72 atoms whose images lie 9.7 Å apart. There, at one mean-value k-point, away from Γ, VASP relaxed 21 defect structures with PBEsol, and then, with r²SCAN, the best at each charge that the defect held. A relaxation stops, often at its first step in the second functional, once it is predicted to gain under 4 meV more in the first or 8 meV in the second (16 after its first step), and that gain is counted. One that runs out of steps may have up to 50 meV left. The size correction (after Kumagai and Oba) uses a static permittivity of 9.9. Of the structures in PBEsol, 12 began from random distortions, at charges of +1, 0 and −1. Where PBEsol left other forms near the best there, the lowest few were relaxed in r²SCAN too. That stage found no clearly lower state that is counted.", "Every value leaves out spin–orbit coupling, which in r²SCAN hardly changes the host's gap.", "The host was relaxed with its symmetry kept. On a coarser k-mesh that both codes took, VASP's gap with the supercell's PAW files differs from our DFT code's in HSE06 by +0.004 eV (+0.2%), and in DD-RSH-CAM by +0.025 eV (+1.0%).", "DD-RSH-CAM's share of exact exchange comes from the electronic permittivity in r²SCAN, and wasn't made self-consistent. Fitted to the screening in the random-phase approximation on r²SCAN's bands, its inverse range is 1.45 Å⁻¹.", "The search can still miss a lower structure. In 91 settled defects of a random sample, twelve further random starting structures at each charge that they held lowered the least energy at some Fermi level by over 0.1 eV in 11, in r²SCAN's first supercell. The median of those falls was 0.4 eV (17% of the gap), and the largest 1.9 eV. Counting unstable charges too, 27 of 424 states fell by over 0.1 eV. This record's values include no such further random structures.", "To scale any error here, 0.1 eV is 4.5% of this crystal's gap in HSE06. The tests and other runs of ours that the methods' notes cite mostly used earlier builds of the programs."], "on r²SCAN": ["Aligned by the mean electrostatic potential, HSE06's valence-band top lies 0.49 eV below r²SCAN's, and its conduction-band bottom 0.01 eV above r²SCAN's, whose gap is 1.72 eV with the supercell's settings. Unless it is said below, a deep level stays put while those edges move, so its depth changes by that edge's shift.", "With r²SCAN, VASP also relaxed the states that are stable or nearly so in a larger supercell, of 144 atoms whose images lie 12.7 Å apart, and corrected them likewise. That changed their energies by +0.05 eV at 0, −0.09 eV at 0 with the hole trapped and −0.03 eV at −1. The results include those changes, while the structures are the first cell's. Any other charge takes the change of the nearest one that was repeated without a trapped carrier. Counting from the valence-band top, the first cell alone gave (0/−1) at 0.54 eV.", "At the level (0/−1) the hole is localised on and around one C (one with 1 In and 3 Si neighbours), though it is at the point of spreading. Its energy is taken from the orbital that it empties, in the distorted cell with that orbital filled, since r²SCAN would spread it out, and moves with the valence-band top from r²SCAN to HSE06. It isn't known whether the defect can turn positive, since no starting structure put a second hole into the first one's distortion.", "At a charge of −1, it has 4 C at 2.11 Å, where Si had 4 C at 1.89 Å. At a charge of 0 the defect has the localised hole. 30% of its orbital is on one C, with 16% on one In nearby. The C's 3 bonds to Si, of 1.83 Å, lengthen by 0.07 Å, and its bond to In, of 2.11 Å, lengthens by 0.14 Å.", "The following capture's numbers are only for information, and aren't settled, since the carrier is loosely trapped, and in an earlier test in GaN such a one's emission came out 0.8 eV too low, or 23% of its gap. At a charge of 0 the defect can capture an electron from the conduction-band bottom, which frees 1.64 eV. Its luminescence isn't settled, since its relaxation energy depends too much on the supercell, so these numbers are only for information. The atoms then move, by 1.3 amu^½ Å in mass-weighted distance, and give 0.24 eV to phonons, so the emission peaks at 1.39 eV. That relaxation includes its change of −0.30 eV from the first supercell to the larger one in r²SCAN. Of the first supercell's 0.54 eV, 0.11 eV is the correction for the cell's size, mostly for the ions' polarisation beyond it. The motion and its forces are only those within the cell. By the forces that set off that motion, the phonons' mean energy is 72 meV, and so the Huang–Rhys factor is 3.4. That makes the band 0.31 eV wide at half its height in the cold, and 0.33 eV at 300 K. The two states' parabolas cross 2.0 eV up, which is the classical barrier to capture without light. Any error in HSE06's gap passes into these energies.", "In GaN, two holes that spread as far over their neighbours as this one still came out about 0.2 eV too deep, or 6% of its gap, in the larger supercell.", "The chemical potentials rest on energies at 0 K in r²SCAN, by our DFT code, of the elements, the host and any competing phases, each relaxed within its symmetry and searched for lower magnetic states in small cells. Those phases were picked from lists of known and predicted crystals by earlier calculations and learned potentials' estimates, so one may have been missed. Unmeasured cells that seem to be only the host with a little of the guest weren't counted.", "Only the nearest neighbours are listed, so longer bonds may be left out."], "on HSE06": ["Our DFT code then relaxed the perfect cell and four of the defect's structures in HSE06, on the same lattice. The perfect cell's atoms hardly moved. The valence-band top is the perfect cell's highest level, moved by HSE06's step from its k-point to the true top, and the gap of 2.2 eV is HSE06's by our DFT code.", "At each structure's end our DFT code searched for a lower electronic state, with the net spin free. The atoms were held in that search, so it can miss a state that is lower only once they have moved. For the states that count it found none more than 0.03 eV lower.", "With r²SCAN, VASP also relaxed the states that are stable or nearly so in a larger supercell, of 144 atoms whose images lie 12.7 Å apart, and corrected them likewise. That changed their energies by −0.09 eV at 0 and −0.03 eV at −1. HSE06 wasn't run in that cell, and its energies at those charges are given the same changes. Any other charge takes the change of the nearest one that was repeated without a trapped carrier. Where its own hole is spread and not trapped, that state takes the change of the one without it.", "As the Fermi level rises through the gap, the defect's charge goes from 0 to −1. (0/−1) lies 0.53 eV above the valence-band top and 1.69 eV below the conduction-band bottom. No positive state was found to be stable in the gap (but no starting structure put a second hole into the first one's distortion).", "Counting from the valence-band top, the study from r²SCAN's energies, in the same gap, has (0/−1) at 0.59 eV. That study's energy at a charge of 0 isn't plain r²SCAN's, whose self-interaction tends to spread a carrier. The trapped hole's energy is taken from its orbital, as calculated in the same structure without that carrier.", "At a charge of −1, it has 4 C at 2.12 Å, where Si had 4 C at 1.89 Å. At a charge of 0, with one unpaired electron, it has 4 C at 2.10 to 2.20 Å, where Si had 4 C at 1.89 Å.", "The defect's own relaxation in HSE06 gained 0.11 eV at 0 and 0.01 eV at −1. At a charge of 0 a carrier has a wide orbital, which in so small a cell gains up to 0.18 eV too much by exchange with itself, so it may be bound that much less. With self-interaction taken out, the study in r²SCAN traps a hole 0.59 eV from the valence-band top, at a charge of 0. Methods can differ by half an eV or more on such a carrier, even on one structure.", "The following capture's numbers are only for information, and aren't settled, since a carrier has a wide orbital, which so small a cell confines. At a charge of 0 the defect can capture an electron from the conduction-band bottom, which frees 1.69 eV. The atoms then move, by 0.6 amu^½ Å in mass-weighted distance, and give 0.24 eV to phonons, so the emission peaks at 1.45 eV. Of that relaxation, 0.10 eV is the correction for the cell's size, mostly for the ions' polarisation beyond it. The motion and its forces are only those within the cell. By the forces that set off that motion, the phonons' mean energy is 83 meV, and so the Huang–Rhys factor is 2.9. That makes the band 0.33 eV wide at half its height in the cold, and 0.35 eV at 300 K. The two states' parabolas cross 2.2 eV up, which is the classical barrier to capture without light. Any error in HSE06's gap passes into these energies.", "These further numbers aren't settled. A state at a charge of +1 isn't counted, since a carrier is held only weakly or loosely, and a distortion that wasn't calculated might trap it. If it is counted, then by HSE06's own states, at +1, 0 and −1, the uncounted state at a charge of +1 misses being stable by 0.08 eV. The energy of so spread a hole depends on the cell. At its one k-point, the perfect crystal's highest filled level lies 0.11 eV below the valence-band top, and the hole gains up to 0.18 eV by exchange with itself.", "Only the nearest neighbours are listed, so longer bonds may be left out."], "on DD-RSH-CAM": ["Our DFT code then relaxed the perfect cell and four of the defect's structures in DD-RSH-CAM, on the same lattice. The perfect cell's atoms hardly moved. The valence-band top is the perfect cell's highest level, moved by DD-RSH-CAM's step from its k-point to the true top, and the gap of 2.4 eV is DD-RSH-CAM's by our DFT code. DD-RSH-CAM's share of exact exchange falls from 100% at short range to 15% at long range, which is the inverse of the crystal's electronic permittivity, and is half way between at 0.3 Å.", "At each structure's end our DFT code searched for a lower electronic state, with the net spin free. The atoms were held in that search, so it can miss a state that is lower only once they have moved. For the states that count it found none more than 0.03 eV lower.", "With r²SCAN, VASP also relaxed the states that are stable or nearly so in a larger supercell, of 144 atoms whose images lie 12.7 Å apart, and corrected them likewise. That changed their energies by −0.09 eV at 0 and −0.03 eV at −1. DD-RSH-CAM wasn't run in that cell, and its energies at those charges are given the same changes. Any other charge takes the change of the nearest one that was repeated without a trapped carrier. Where its own hole is spread and not trapped, that state takes the change of the one without it.", "Its levels in DD-RSH-CAM aren't settled, since at a charge of 0 a carrier has a wide orbital, which in so small a cell gains up to 0.3 eV too much by exchange with itself.", "Counting from the valence-band top, the study from r²SCAN's energies, in HSE06's gap of 2.2 eV, has (0/−1) at 0.59 eV. That puts (0/−1) 1.64 eV below HSE06's conduction-band bottom. That study's energy at a charge of 0 isn't plain r²SCAN's, whose self-interaction tends to spread a carrier. The trapped hole's energy is taken from its orbital, as calculated in the same structure without that carrier.", "These further numbers aren't settled. A state at a charge of +1 isn't counted, since a carrier is held only weakly or loosely, and a distortion that wasn't calculated might trap it. If it is counted, then by DD-RSH-CAM's own states, at +1, 0 and −1, (+1/0) lies 0.08 eV above the valence-band top, and (0/−1) lies 0.71 eV above the valence-band top. The energy of so spread a hole depends on the cell. At its one k-point, the perfect crystal's highest filled level lies 0.12 eV below the valence-band top, and the hole gains up to 0.31 eV by exchange with itself."]}, "run_times": ["HSE06 single point, with a search for lower states, in our DFT code (72 atoms): 85 s on 8 vCPUs (AMD EPYC).", "HSE06 relaxation, with a search for lower states, in our DFT code (72 atoms): 34 s on 8 vCPUs (AMD EPYC).", "HSE06 band edges of the host in our DFT code (2 atoms): 5 s on 16 vCPUs (AMD EPYC).", "HSE06 relaxation, with a search for lower states, in our DFT code, 4 runs (72 atoms): 17 to 24 s each on one H200.", "DD-RSH-CAM single point, with a search for lower states, in our DFT code (72 atoms): 107 s on 8 vCPUs (AMD EPYC).", "DD-RSH-CAM relaxation, with a search for lower states, in our DFT code (72 atoms): 48 s on 8 vCPUs (AMD EPYC).", "DD-RSH-CAM band edges of the host in our DFT code (2 atoms): 7 s on 16 vCPUs (AMD EPYC).", "DD-RSH-CAM relaxation, with a search for lower states, in our DFT code, 4 runs (72 atoms): 22 to 29 s each on one H200.", "HSE06 single point, with a search for lower states, in our DFT code (72 atoms): 12 s on one H200.", "HSE06 single point of a reference in our DFT code, 2 runs (1 to 2 atoms): 7 to 20 s each on 8 vCPUs (AMD EPYC).", "r²SCAN single point, with a search for lower states, in our DFT code, 3 runs (72 atoms): 23 to 36 s each on 8 vCPUs (AMD EPYC).", "r²SCAN single point of a reference in our DFT code, 2 runs (1 to 2 atoms): 2 to 3 s each on 8 vCPUs (AMD EPYC)."]}